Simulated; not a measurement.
{"formula": "MgCuAu2", "space_group": "P4/mmm", "property": "orbital make-up of the electronic states", "method": {"name": "r²SCAN, with Löwdin's projections of the states", "program": "our DFT code", "known_error": "In our tests on 61 crystals, our DFT code and VASP agreed within 0.05 eV on a centre and 1 point on a share nine times in ten, but another choice of orbitals often changes a share by 10 to 60% of itself, and typically moves a centre by 0.1 eV, or by 0.3 for an early metal's d and 0.7 for a metal's p."}, "notes": ["Our DFT code projects the states on free atoms' orbitals, made orthogonal by Löwdin's method, and our own script averages over energy, so counts and shares are approximate.", "A shell's centre is the mean energy of the middle 80% of its filled states, over all its element's atoms, and its marks are the means around their 10% and 90% points. Its count includes its share of the bonds, so a formally empty shell has one too.", "Energies are from the Fermi level, and states are counted down to −12 eV. A shell may have gaps between its marks, so its centre is a mean and needn't be a level. Weight in a distant band can pull a mark far out, and the centre too.", "Densities of states are of both spins, and are converged to about 5%, except beside narrow peaks and in dips. Those at the Fermi level are averaged over about 0.1 eV, so beside a steep edge they take in its tail.", "These states are calculated without spin–orbit coupling, which would split Au 5d."], "caution": "Some of these results are doubtful; see the notes after them.", "values": {"filled_shells": {"Cu 3d": {"electrons_per_atom": 9.8, "centre_eV": -2.47, "lower_mark_eV": -4.4, "upper_mark_eV": -1.8}, "Au 5d": {"electrons_per_atom": 9.8, "centre_eV": -4.94, "lower_mark_eV": -6.2, "upper_mark_eV": -3.1}}, "states_at_the_fermi_level_per_eV_per_atom": 0.26, "mean_states_per_eV_per_atom_in_ranges_from_the_fermi_level": {"−1.5 to 0 eV": 0.31, "−0.3 to 0 eV": 0.27, "0 to 0.3 eV": 0.26, "0 to 1.5 eV": 0.24}, "shares_at_the_fermi_level_percent": {"Au 5d": 11, "Cu 3d": 8, "the rest": 81}, "states_at_the_fermi_level_per_eV_per_atom_of_its_element": {"Cu 3d": 0.085, "Au 5d": 0.058}}, "structure": {"cell": {"a": 3.253, "c": 6.009}, "sites": [["Mg", "1a", 0, 0, 0], ["Cu", "1b", 0, 0, 0.5], ["Au", "2h", 0.5, 0.5, 0.2622]], "relaxed_in": "r²SCAN", "starting_structure": "a calculated one from the Alexandria database"}, "ground_state": {"method": "r²SCAN", "program": "our DFT code", "energy_above_hull_meV_per_atom": 25, "magnetic_order": "none"}, "notes_on_the_results": {"notes": ["Within 1.5 eV of the Fermi level the density of states, per eV and atom and averaged over about 0.1 eV, is highest (0.39) at the lower end of that range. Within 1.5 eV of the Fermi level it is lowest (0.21) at the upper end of that range.", "The rest of the states lies in shells that aren't named, such as most elements' outer s, or in no orbital, as between the atoms. At the Fermi level it is so large that the named shells are a poor description. Most metals' empty p shells aren't projected on, so their neighbours' counts and shares take in part of that weight."]}, "run_times": {"this_property": ["Our DFT code, r²SCAN single point with density of states (4 atoms, 726 k-points, 4,400-point k-mesh for the density of states): 36 s on 4 vCPUs (Intel Xeon)."]}}